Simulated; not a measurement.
{"formula": "KZn4SbO7", "space_group": "P6_3mc", "property": "electric field gradients and quadrupole couplings", "method": {"name": "r²SCAN", "program": "dft", "known_error": "In our tests on 74 crystals, 83 quadrupole couplings of various elements lay typically 10% from the measured ones, and within 25% four times in five, though small ones can be far off."}, "notes": ["The gradients are for atoms at rest. Vzz is the tensor's principal value of largest size. A coupling is the size of eQVzz/h, for the isotope's tabulated quadrupole moment Q (Stone, IAEA, INDC(NDS)-0833, 2021). A site's number counts its element's sites in the structure's order.", "Spin–orbit coupling is left out, which can move the gradients at and beside Sb. In our tests it moved some heavy elements' by next to nothing, and Bi's in Bi₂Se₃ by over half.", "The remaining notes are on the crystal's structure and ground state.", "The gap of an oxide of Zn, Cd, In or tetravalent Sn in r²SCAN is often half the real one."], "caution": "Some of these results are doubtful; see the notes after them.", "values": {"sites": {"K": {"Vzz_1e21_V_per_m2": 0.0}, "Zn1": {"Vzz_1e21_V_per_m2": 0.77, "asymmetry": 0.0, "isotope": "67Zn", "quadrupole_coupling_size_MHz": 2.27, "highest_NQR_line_MHz": 0.68}, "Zn2": {"Vzz_1e21_V_per_m2": 1.79, "asymmetry": 0.25, "isotope": "67Zn", "quadrupole_coupling_size_MHz": 5.27, "highest_NQR_line_MHz": 1.56}, "Sb": {"Vzz_1e21_V_per_m2": 0.66, "asymmetry": 0.0, "Vzz_axis": "along c", "isotope": "121Sb", "quadrupole_coupling_size_MHz": 8.67, "highest_NQR_line_MHz": 2.6}, "O1": {"Vzz_1e21_V_per_m2": 0.6, "asymmetry": 0.0, "isotope": "17O", "quadrupole_coupling_size_MHz": 0.371, "highest_NQR_line_MHz": 0.111}, "O2": {"Vzz_1e21_V_per_m2": -9.06, "asymmetry": 0.96, "isotope": "17O", "quadrupole_coupling_size_MHz": 5.61, "highest_NQR_line_MHz": 1.49}, "O3": {"Vzz_1e21_V_per_m2": 10.3, "asymmetry": 0.65, "isotope": "17O", "quadrupole_coupling_size_MHz": 6.4, "highest_NQR_line_MHz": 1.79}}}, "structure": {"cell": {"a": 6.134, "c": 9.957}, "sites": [["K", "2b", "1/3", "2/3", 0], ["Zn", "2a", 0, 0, 0.0693], ["Zn", "6c", 0.1733, 0.8267, 0.3153], ["Sb", "2b", "1/3", "2/3", 0.6271], ["O", "2a", 0, 0, 0.2643], ["O", "6c", 0.1783, 0.8217, 0.5111], ["O", "6c", 0.4883, 0.5117, 0.7419]], "relaxed_in": "r²SCAN", "starting_structure": "a measured one from the Crystallography Open Database"}, "ground_state": {"method": "r²SCAN", "program": "dft", "energy_above_hull_meV_per_atom": 0, "magnetic_order": "none"}, "notes_on_the_results": {"notes": ["By Löwdin's projections, Sb's p orbital along the axis of Vzz holds 0.59 electrons, and the two across it 0.59 each on average. These counts move charge from anions to cations, so they compare only between sites with like neighbours, and to about 0.03 electron. In our tests an imbalance of under 0.2 electron followed the gradient poorly.", "At K, Vzz is under 0.005 in size, and is counted as zero.", "Where the asymmetry is near 1, Vzz's sign and axis say little."]}, "run_times": {"this_property": ["r²SCAN single point with electric field gradients (26 atoms, 144 k-points): 27 s on 4 vCPUs (AMD EPYC).", "r²SCAN single point (26 atoms, 144 k-points): 36 s on 4 vCPUs (AMD EPYC).", "Together these used 4.2 vCPU-minutes."]}}